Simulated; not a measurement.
{"title": "Zr dissolved in Nb₂N", "series": ["Guests in Nb₂N, on the Nb site", "Zr in conducting nitrides, on a metal's site"], "method": "Plane-wave PAW DFT in our DFT code, in a neutral periodic cell of the ideal crystal, of fixed size, at 0 K, with no zero-point energy or spin–orbit coupling. The learned potential PET-OMat-S 1.0 proposed starting structures, and gives none of the values. r²SCAN relaxed them with quicker settings: a 2×2×2 k-mesh, a smearing of 0.2 eV, coarser grids, larger cores for a host's late metals, and plane waves that fade out around 390 eV. r²SCAN's energies are single points at those structures, on a 6×6×6 mesh (interpolated from a coarser one) with that cutoff at 510 eV and a search for lower electronic and magnetic states, and are extrapolated from a smearing of 0.1 eV to none. PBEsol, RPBE and optB86b-vdW gave single points on the coarse mesh, with spin only where r²SCAN has moments and with those structures stretched to each one's own lattice, and take r²SCAN's correction for the mesh.", "definitions": "A solution energy is that of putting one guest atom in the crystal, and is positive where that costs energy. The guest comes from hexagonal close-packed Zr. A removed host atom goes to a reservoir at either of two limits. Each is where the host meets that pure element (body-centred cubic Nb; N₂ gas) or, if that comes first, where the other element's vacancies cost nothing. Each method has its own limits, which are named as in r²SCAN. These are outer bounds, which ignore antisites, the host's other compounds and any that the guest would form. A relaxation volume is by how much the defect would swell the crystal at a fixed shape (which the bulk modulus also assumes), from the cell's pressure. The strain energy is roughly what that swelling would take off the solution energy, and hasn't been taken off. A route's highest saddle includes the making of any vacancy, and so is its activation energy in equilibrium, along its easiest direction. Routes and sites that aren't listed aren't compared, and may be lower.", "known_errors": "These solution energies haven't been checked against measurements. In compounds, activation energies were on average 51% off the measured ones, and 9 of 10 were too high. That misses our mark for the values. In tests, a final mesh 1.6 times as dense moved 9 solution energies by 0.03 eV on average (0.9% of their size, and 0.06 eV at most). Cells of twice the size moved 15 solution energies by 0.05 eV on average (1.4% of their size, and 0.19 eV at most). VASP in our DFT code's place moved 9 solution energies by 0.01 eV on average (0.3% of their size, and 0.03 eV at most).", "host": {"name": "Nb₂N", "structure": "ε-Fe₂N type, a hexagonal metal with half its octahedral holes filled", "space_group": "P-31m (162)", "r²SCAN lattice constants, Å": [5.304, 5.304, 4.977], "r²SCAN bulk modulus, GPa": 270, "supercell": "108 sites, at least 11.72 Å from their images", "formation energy, eV per atom": {"r²SCAN": -1.05, "PBEsol": -1.07, "RPBE": -0.81, "optB86b-vdW": -1.05}, "r²SCAN mean Bader charges, e": {"Nb": 0.89, "N": -1.78}, "r²SCAN chemical potentials, in eV from the pure elements'": {"Nb-rich": {"Nb": 0.0, "N": -3.15}, "N-rich": {"Nb": -1.58, "N": 0.0}}}, "sites": {"on the Nb site": {"solution energy, eV": {"against pure Nb": {"r²SCAN": -0.57, "PBEsol": -0.53, "RPBE": -0.51, "optB86b-vdW": -0.55}, "Nb-rich": {"r²SCAN": -0.57, "PBEsol": -0.53, "RPBE": -0.51, "optB86b-vdW": -0.55}, "N-rich": {"r²SCAN": -2.15, "PBEsol": -2.13, "RPBE": -1.73, "optB86b-vdW": -2.13}}, "agreement": "r²SCAN, PBEsol, RPBE and optB86b-vdW put its value against pure Nb from -0.57 to -0.51 eV, a spread of 11% of r²SCAN's value.", "in r²SCAN": {"guest's nearest atoms' distances, Å": {"N": [2.21, 2.21, 2.21]}, "guest's Bader charge, e": 1.41, "guest's Bader volume, Å³": 13.5, "guest's moment, μB": 0.0, "relaxation volume, Å³": 3.1, "those distances in the perfect crystal, Å": {"N": [2.16, 2.17, 2.17]}, "guest's distance from the site, Å": 0.02, "largest move of a host atom, Å": 0.05, "strain energy of the fixed cell, eV": 0.01, "atoms around the guest (x y z from it, Å)": "N -0.91 -1.55 -1.29; N 1.80 0.01 -1.29; N -0.91 1.58 1.25; Nb 0.89 -1.54 2.48; Nb -1.78 0.02 2.47; Nb 0.88 1.55 2.47; Nb 2.67 -1.52 -0.01; Nb -0.01 -3.07 -0.01; Nb 0.88 -1.52 -2.52; Nb -2.68 -1.53 -0.04; Nb 2.67 1.56 -0.04; Nb 0.00 3.10 0.00; Nb -2.69 1.55 0.01; Nb 0.90 1.55 -2.54; Nb -1.79 -0.01 -2.54"}}}, "compared": {"Nb-rich": {"each route's highest saddle over the guest on its lowest site, eV": {"by Nb vacancies": {"r²SCAN": 6.03, "PBEsol": 6.35, "RPBE": 5.63, "optB86b-vdW": 6.16}}}, "N-rich": {"each route's highest saddle over the guest on its lowest site, eV": {"by Nb vacancies": {"r²SCAN": 4.46, "PBEsol": 4.75, "RPBE": 4.41, "optB86b-vdW": 4.58}}}}, "run_times": ["r²SCAN relaxation of the perfect supercell, in our DFT code (108 atoms): 61 s on 16 vCPUs (AMD EPYC).", "r²SCAN single points at the full cutoff, on the fine mesh with a search for lower electronic states, and on the coarse mesh, in our DFT code (108 atoms): 679 s on 16 vCPUs (AMD EPYC).", "single points in PBEsol, RPBE, optB86b-vdW, in our DFT code (108 atoms): 146 s on 8 vCPUs (AMD EPYC).", "relaxations of a reference crystal or molecule in each functional, in our DFT code, 8 runs (1 to 9 atoms): 7 to 87 s each on 8 vCPUs (AMD EPYC).", "a search for single sites' forms with the learned potential PET-OMat-S 1.0, which only proposes structures (108 atoms): 58 s on 4 vCPUs (AMD EPYC).", "r²SCAN relaxations of one site, in our DFT code (108 atoms): 92 s on 8 vCPUs (AMD EPYC 9755).", "r²SCAN single points at the full cutoff, on the fine mesh with a search for lower electronic states, and on the coarse mesh, in our DFT code (108 atoms): 56 s on one H100.", "single points in PBEsol, RPBE, optB86b-vdW, in our DFT code (108 atoms): 10 s on one H100."]}